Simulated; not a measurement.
{"formula": "Ge4Te3Se", "space_group": "R3m", "property": "spontaneous polarisation and its reversal", "method": {"name": "r²SCAN+rVV10, with a search for a non-polar structure from which the Berry phase could be followed, at 0 K", "program": "The DFT code, with our own scripts for that search", "known_error": "In our tests on eight crystals a second program repeated the reference's energy within about 4 meV per atom, but those references all had sound paths to their crystals, and lay less than 200 meV per atom above them."}, "notes": ["The reference was relaxed with its symmetry held, and is given with its own axes, origin and order of sites.", "The values leave out spin–orbit coupling.", "The remaining notes are on the crystal's structure and ground state.", "The ground state's two gaps alone don't show whether spin–orbit coupling has inverted the bands."], "caution": "Some of these results are doubtful; see the notes after them.", "values": {"spontaneous_polarisation_μC_per_cm2": null, "switching_barrier_upper_bound_meV_per_atom": null, "polar_well_depth_upper_bound_meV_per_atom": 33.8, "ideal_switching_field_upper_bound_MV_per_cm": null, "reference_energy_above_the_crystal_meV_per_atom": 33.8, "reference_structure": {"space_group": "Pm-3m", "cell": {"a": 5.86}, "sites": [["Ge", "1a", 0, 0, 0], ["Ge", "3c", 0, 0.5, 0.5], ["Te", "3d", 0.5, 0, 0], ["Se", "1b", 0.5, 0.5, 0.5]]}}, "structure": {"cell": {"a": 8.236, "c": 10.785}, "sites": [["Ge", "3a", 0, 0, 0], ["Ge", "9b", 0.1575, 0.8425, 0.3335], ["Te", "9b", 0.1664, 0.8336, 0.802], ["Se", "3a", 0, 0, 0.4559]], "relaxed_in": "r²SCAN+rVV10", "starting_structure": "an ordered model of a disordered alloy, made by putting other elements into a structure from the Materials Project or the Crystallography Open Database and relaxing it with the learned potential PET-OMat"}, "ground_state": {"method": "r²SCAN+rVV10", "program": "dft", "energy_above_hull_meV_per_atom": 47, "magnetic_order": "none"}, "notes_on_the_results": {"notes": ["No polarisation or barrier is given. The reference is a non-polar structure halfway to the reversed crystal, but it has no gap, or one under 0.15 eV, in r²SCAN+rVV10 (whose gaps are usually too narrow). Each atom is taken straight to a nearby place of its kind in the reversed copy, so routes on which a group turns far, and most on which layers slide, aren't tried.", "The search went on to far references, which take a large shear, or a shift of over 1.2 Å for some atom or 0.56 Å as a root mean square, but any that DFT was given couldn't be relaxed, or changed too far as it relaxed.", "The remaining notes are on the crystal's structure and ground state.", "In r²SCAN+rVV10, a gap as narrow as this crystal's is often half the real one, or less."]}, "run_times": {"this_property": ["r²SCAN+rVV10 relaxation, 2 runs (8 atoms): 8 s (256 k-points, 4 steps) and 13 s (108 k-points, 5 steps) on 4 vCPUs (AMD EPYC).", "r²SCAN+rVV10 relaxation, 4 runs (8 atoms): from 8 s (500 k-points, 4 steps) to 33 s (96 k-points, 23 steps) on 16 vCPUs (AMD EPYC), summing to 88 s.", "r²SCAN+rVV10 single point with band energies, 3 runs (8 atoms, 108 k-points): from 5 s (bands at 23 k-points) to 9 s (bands at 53 k-points) on 4 vCPUs (AMD EPYC), summing to 20 s.", "r²SCAN+rVV10 single point with band energies (8 atoms, 108 k-points, bands at 146 k-points): 8 s on 16 vCPUs (AMD EPYC).", "Together these used 28 vCPU-minutes."]}}